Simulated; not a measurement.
{"formula": "K2PbBe2F8", "space_group": "R-3m", "property": "Seebeck coefficient against doping and temperature", "of": {"carriers": "holes"}, "method": {"name": "Boltzmann equation at a constant relaxation time, on r²SCAN's bands with spin–orbit coupling", "program": "The DFT code and BoltzTraP2 26.3.1", "known_error": "In our only tests with gaps over 1 eV in r²SCAN, on three oxides and TiCoSb, whose gaps reach 2.2 eV, it fell short of all 14 measured coefficients, typically by a third."}, "notes": ["BoltzTraP2 interpolated the bands from 95 k-points that symmetry leaves distinct, and misses further points near the edges by about 1 meV.", "Each mass is that of one parabolic band with as many holes and the same conductivity or Seebeck coefficient.", "The values without an axis are for grains of all orientations side by side.", "While one sign of carrier conducts, the coefficient depends on how the relaxation time changes with energy, and not on its length. The second set of values has scattering in proportion to the density of states, which in doped crystals missed measurements by more, nearly always falling short, and sometimes had the wrong sign.", "Doping only moves the Fermi level in the static crystal's bands, which is crude at 10²¹ per cm³. Phonon drag and polarons are left out, and whether the crystal can be so doped or so heated isn't calculated.", "The remaining notes are on the crystal's structure and ground state.", "Without spin–orbit coupling, the gap in r²SCAN of a halide of Tl or Pb is typically about 10% too narrow.", "With spin–orbit coupling a gap in r²SCAN is usually too narrow, so it needn't be nearer the real one than the gap without."], "caution": "Some of these results are doubtful; see the notes after them.", "values": {"net_doping_per_cm3": [1e+18, 1e+19, 1e+20, 1e+21], "seebeck_coefficient_microvolt_per_K": {"300 K": [786, 588, 389, 187], "600 K": [818, 620, 421, 219], "900 K": [831, 632, 433, 231]}, "seebeck_coefficient_with_scattering_by_density_of_states_microvolt_per_K": {"300 K": [811, 613, 414, 217], "600 K": [867, 669, 470, 270], "900 K": [887, 689, 490, 289]}, "seebeck_coefficient_by_axis_microvolt_per_K": {"a": {"300 K": [789, 590, 392, 190], "600 K": [821, 623, 424, 222], "900 K": [832, 634, 435, 232]}, "c": {"300 K": [775, 577, 378, 174], "600 K": [805, 607, 408, 206], "900 K": [822, 624, 425, 223]}}, "conductivity_over_relaxation_time_1e18_per_ohm_m_s": {"300 K": [0.0053, 0.053, 0.53, 5.2], "600 K": [0.0048, 0.048, 0.48, 4.7], "900 K": [0.0044, 0.044, 0.44, 4.3]}, "conductivity_over_relaxation_time_by_axis_1e18_per_ohm_m_s": {"a": {"300 K": [0.0063, 0.063, 0.63, 6.2], "600 K": [0.0059, 0.059, 0.59, 5.8], "900 K": [0.0055, 0.055, 0.55, 5.4]}, "c": {"300 K": [0.0033, 0.033, 0.32, 3.1], "600 K": [0.0027, 0.027, 0.27, 2.5], "900 K": [0.0023, 0.023, 0.23, 2.2]}}, "fermi_level_below_the_valence_band_top_eV": {"300 K": [-0.19, -0.13, -0.07, 0.0], "600 K": [-0.41, -0.29, -0.17, -0.04], "900 K": [-0.64, -0.46, -0.28, -0.09]}, "conductivity_mass_in_electron_masses": {"300 K": [5.3, 5.3, 5.3, 5.4], "600 K": [5.9, 5.9, 5.9, 6.0], "900 K": [6.3, 6.3, 6.4, 6.5]}, "seebeck_mass_in_electron_masses": {"300 K": [9.6, 9.6, 9.5, 8.6], "600 K": [6.2, 6.2, 6.1, 5.6], "900 K": [4.5, 4.5, 4.5, 4.2]}, "highest_power_factor_over_relaxation_time_1e10_W_per_m_K2_s": {"300 K": 18, "600 K": 23, "900 K": 23}, "doping_at_that_power_factor_per_cm3": {"300 K": 1e+21, "600 K": 1e+21, "900 K": 1e+21}, "seebeck_coefficient_at_that_power_factor_microvolt_per_K": {"300 K": 187, "600 K": 219, "900 K": 231}, "gap_of_these_bands_eV": 5.45}, "structure": {"cell": {"a": 5.401, "c": 20.465}, "sites": [["K", "6c", 0, 0, 0.2025], ["Pb", "3a", 0, 0, 0], ["Be", "6c", 0, 0, 0.403], ["F", "6c", 0, 0, 0.3279], ["F", "18h", 0.1566, 0.8434, 0.5717]], "relaxed_in": "r²SCAN", "starting_structure": "a measured one from the Crystallography Open Database"}, "ground_state": {"method": "r²SCAN", "program": "dft", "energy_above_hull_meV_per_atom": 0, "magnetic_order": "none"}, "notes_on_the_results": {"notes": ["The holes are so heavy that they may hop rather than move in bands, which the calculation assumes.", "The bands have a gap of 5.45 eV, against a gap of 6.14 eV without spin–orbit coupling.", "Within 0.3 eV of their top, the valence bands have maxima at the zone-boundary point k = (0, 0.5, 1) (one valley). Here k is in the reciprocal axes of the conventional cell. Valleys with a barrier of under 15 meV between them count as one.", "The highest power factor is sought among the dopings of 10¹⁷ to 10²¹ per cm³ that give the coefficient the carriers' own sign, and leave the Fermi level within 0.5 eV of the gap. At 300, 600 and 900 K it is still rising at one of those limits."]}, "run_times": {"this_property": ["r²SCAN+SOC single point with band energies, 2 runs (13 atoms, 108 k-points): 11 s (bands at 32 k-points) and 17 s (bands at 103 k-points) on 16 vCPUs (AMD EPYC).", "BoltzTraP2, band interpolation and Boltzmann transport (13 atoms, 8 bands, 95 irreducible k-points): 4 s on 4 vCPUs (AMD EPYC).", "BoltzTraP2, band interpolation and search for valleys (13 atoms, 8 bands, 95 irreducible k-points): 2 s on 4 vCPUs (AMD EPYC).", "Together these used 7.9 vCPU-minutes."]}}